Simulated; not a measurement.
{"formula": "AcAlWO6", "space_group": "P-31c", "property": "spin–orbit splittings at the band edges", "method": {"name": "r²SCAN with spin–orbit coupling", "program": "dft", "known_error": "In our tests on 11 semiconductors with no atom heavier than tellurium, r²SCAN's split-off energies were typically 5% under the measured ones (in Carrier and Wei, arXiv:cond-mat/0403409), while its gaps are usually too narrow, and its spin splittings have had only one test against measurement (Sakano et al., arXiv:1205.3005)."}, "notes": ["The bands, and so the gap, were made self-consistent with spin–orbit coupling, with no atom moved.", "The crystal has an inversion, which with time reversal keeps every level twofold, so no band's spins are split.", "The remaining notes are on the crystal's structure and ground state.", "In a wide-gap oxide of Ti, V, Nb, Ta, Mo or W, the gap in r²SCAN is typically 0 to 15% below the measured edge of absorption, by our tests.", "With spin–orbit coupling a gap in r²SCAN is usually too narrow, so it needn't be nearer the real one than the gap without."], "values": {"r²SCAN_gap_without_the_coupling_eV": 3.43, "r²SCAN_gap_with_the_coupling_eV": 3.31, "valence_top_at": "Γ", "conduction_bottom_at": "Γ", "valence_spin_splitting_meV": 0, "valence_spin_splitting_coefficient_α_eV_Å": 0, "conduction_spin_splitting_meV": 0, "conduction_spin_splitting_coefficient_α_eV_Å": 0}, "structure": {"cell": {"a": 5.095, "c": 10.693}, "sites": [["Al", "2c", "1/3", "2/3", 0.25], ["Ac", "2b", 0, 0, 0], ["W", "2d", "2/3", "1/3", 0.25], ["O", "12i", 0.0018, 0.3879, 0.1493]], "relaxed_in": "r²SCAN", "starting_structure": "a calculated one from the Alexandria database"}, "ground_state": {"method": "r²SCAN", "program": "dft", "energy_above_hull_meV_per_atom": 42, "magnetic_order": "none"}, "notes_on_the_results": {"notes": ["Without the coupling, neither edge is a threefold level that lies clear of the other bands, so no split-off energy is given."]}, "run_times": {"this_property": ["r²SCAN+SOC single point with band energies (18 atoms, 48 k-points, with a search for the band edges over many further k-points): 98 s on 16 vCPUs (Intel Xeon)."]}}